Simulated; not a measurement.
{"formula": "HoRh", "space_group": "Pm-3m", "property": "relaxed structure and ground state", "method": {"name": "revPBE+D3", "program": "our DFT code", "in_general": "The crystal is relaxed with density functional theory in our DFT code, a plane-wave PAW code, using revPBE+D3, with spin. That is revPBE, a GGA functional, with the D3(BJ) correction for dispersion forces. DFT starts from a learned potential's guess (PET-MAD or PET-OMat) where that lies near the starting structure, and from the starting structure too where the guess goes far. A few collinear magnetic orders are tried wherever a moment survives, and the relaxation keeps the starting symmetry unless such an order lowers it. All this is at 0 K, for perfectly ordered crystals, without zero-point energy, spin–orbit coupling or a Hubbard U.", "caveats": ["Holding 4f in the core can leave false steps in formation energy against La and Lu, which keep it in the valence. We haven't measured them in revPBE+D3. A frozen 4f shell overstates the lanthanides' contraction. In our r²SCAN tests against measured cells, insulators' volumes were typically 2% too large with Pr or Nd and 1 to 2% too small with Dy to Tm, against 0.5% too large with Y, La or Lu.", "Our PAW files hold the 4f electrons of Ho in the core, as those of a trivalent ion, so its 4f moments and levels are left out unless a method treats that shell by name."]}, "notes": ["Ho is calculated as trivalent, with its 4f electrons held in the core, so their moment and levels are left out. Its PAW file is pslibrary's, regenerated by Quantum ESPRESSO 7.5's atomic code with an added f projector that was set by agreement with VASP.", "Holding 4f in the core can leave false steps in formation energy against La and Lu, which keep it in the valence. We haven't measured them in revPBE+D3. A frozen 4f shell overstates the lanthanides' contraction. In our r²SCAN tests against measured cells, insulators' volumes were typically 2% too large with Pr or Nd and 1 to 2% too small with Dy to Tm, against 0.5% too large with Y, La or Lu."], "structure": {"cell": {"a": 3.355}, "sites": [["Ho", "1a", 0, 0, 0], ["Rh", "1b", 0.5, 0.5, 0.5]], "relaxed_in": "revPBE+D3", "starting_structure": "a measured one from the Crystallography Open Database", "before_relaxation": {"space_group": "Pm-3m", "cell": {"a": 3.377}, "sites": [["Ho", "1a", 0, 0, 0], ["Rh", "1b", 0.5, 0.5, 0.5]]}}, "values": {"volume_Å3_per_atom": 18.88, "density_g_per_cm3": 11.78, "formation_energy_eV_per_atom": -0.873, "band_gap_eV": 0.0, "magnetic_order_without_4f_moments": "none"}, "measured": ["Measured at an unlisted temperature: a = 3.377 Å (Chamard-Bois et al., Solid State Communications 10, 685, 1972; COD 1523385). The relaxed volume is 1.9% smaller."], "notes_on_the_results": {"notes": ["Relaxed HoRh: space group Pm-3m, 2 atoms in the primitive cell, 18.88 Å³ per atom, 11.78 g/cm³", "Neighbours: Ho has 8 Rh at 2.91 Å and 6 Ho at 3.35 Å. Rh has 8 Ho at 2.91 Å and 6 Rh at 3.35 Å.", "Formation energy: −0.873 eV per atom, from hcp Ho (space group P6_3/mmc) and fcc Rh (space group Fm-3m).", "Magnetism: no moments. No lower state came from starting with parallel spins. Ho's 4f moment is left out, since its 4f electrons are held in the core.", "Band gap (revPBE+D3): none, so it is a metal. The density of states at the Fermi level, averaged over about 0.1 eV, is 0.45 per eV per atom."]}, "run_times": {"this_calculation": ["Our DFT code, revPBE+D3 single point, 4 runs (2 atoms): from 1 s to 3 s (both of those: 1,458 k-points, spin-polarised, light settings) on 4 vCPUs, summing to 8 s.", "Our DFT code, revPBE+D3 relaxation, 2 runs (2 atoms): 5 s (2,916 k-points, 5 steps) and 11 s (5,488 k-points, 4 steps) on 4 vCPUs.", "Our DFT code, revPBE+D3 single point with band energies (2 atoms, 1,372 k-points, bands at 204 k-points): 5 s on 4 vCPUs (AMD EPYC).", "s-dftd3, D3 dispersion energies at several volumes (2 atoms): 1 s on 4 vCPUs (AMD EPYC).", "Together these used 2.0 vCPU-minutes."]}}